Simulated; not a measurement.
{"formula": "ScF3", "space_group": "Pm-3m", "property": "infrared spectrum", "method": {"name": "r²SCAN, from the harmonic vibrations at Γ and the Born charges", "program": "dft", "known_error": "In our tests of r²SCAN on 200 measured infrared and Raman lines of 41 crystals, half of the frequencies were within 1.6% and nine in ten within 7%, soft ones worst, but no intensity was compared with a measurement."}, "notes": ["By symmetry, the optical modes are 2T1u, seen in infrared spectra alone; and T2u, seen in neither.", "Only a few kinds of bond are examined in naming a mode's motion, so it may also stretch others.", "The lines are at their harmonic, transverse frequencies. Stability away from Γ wasn't calculated. Intensities are areas, averaged over directions and for a mole of the formula as it's written. A relative one has the largest as 100, and is null where symmetry forbids the line. Only the main shares of the kinetic energy are given.", "The remaining notes are on the crystal's structure and ground state.", "The gap of a halide in r²SCAN is typically 25 to 35% too narrow, by our tests."], "values": {"infrared_active_lines": 2, "strongest_line_cm-1": 467, "its_intensity_km_per_mol": 1633, "total_intensity_km_per_mol": 2148, "highest_polar_longitudinal_frequency_cm-1": 672, "lines": [{"frequency_cm-1": 134, "symmetry": "T2u", "relative_intensity": null, "raman_active": false, "kinetic_energy": "F 100%"}, {"frequency_cm-1": 198, "symmetry": "T1u", "relative_intensity": 32, "raman_active": false, "kinetic_energy": "F 63%, Sc 37%"}, {"frequency_cm-1": 467, "symmetry": "T1u", "relative_intensity": 100, "raman_active": false, "kinetic_energy": "F 81%, Sc 19%", "motion": "stretches Sc–F"}]}, "structure": {"cell": {"a": 4.03}, "sites": [["Sc", "1a", 0, 0, 0], ["F", "3d", 0.5, 0, 0]], "relaxed_in": "r²SCAN", "starting_structure": "a calculated one from the Materials Project"}, "measured": ["The measured highest infrared-active phonon that isn't an LO mode is 520 cm⁻¹, by infrared absorption (Piskunov et al., Physical Review B, 2016).", "A measured frequency includes anharmonicity, which a harmonic one leaves out, and a mode that the measurement doesn't see can lie higher."], "ground_state": {"method": "r²SCAN", "program": "dft", "energy_above_hull_meV_per_atom": 0, "magnetic_order": "none"}, "notes_on_the_results": {"notes": ["The Born charges, as means over directions and each element's atoms, are 3.90 for Sc and −1.30 for F. A line's dipole needn't follow from the mean Born charges, since their principal values run from −2.58 to −0.66 for F. A flat surface's strongest phonon polariton, at which the permittivity is −1, lies at 610 cm⁻¹.", "The remaining notes are on the crystal's structure and ground state.", "The crystal's relaxation began in space group R32 with 4 atoms in the primitive cell, and ended within 0.03 Å of the higher symmetry of space group Pm-3m."]}, "run_times": {"this_property": ["r²SCAN DFPT Γ-point phonons, permittivity and Born charges with their ground state (4 atoms, 128 k-points, further k-points of its own for the field's response): 9 s on 4 vCPUs (AMD EPYC)."]}}